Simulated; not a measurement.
{"formula": "Cu9Ag", "space_group": "Pmmm", "property": "orbital make-up of the electronic states", "method": {"name": "r²SCAN, with Löwdin's projections of the states", "program": "our DFT code", "known_error": "In our tests on 61 crystals, our DFT code and VASP agreed within 0.05 eV on a centre and 1 point on a share nine times in ten, but another choice of orbitals often changes a share by 10 to 60% of itself, and typically moves a centre by 0.1 eV, or by 0.3 for an early metal's d and 0.7 for a metal's p."}, "notes": ["Our DFT code projects the states on free atoms' orbitals, made orthogonal by Löwdin's method, and our own script averages over energy, so counts and shares are approximate.", "A shell's centre is the mean energy of the middle 80% of its filled states, over all its element's atoms, and its marks are the means around their 10% and 90% points. Its count includes its share of the bonds, so a formally empty shell has one too.", "Energies are from the Fermi level, and states are counted down to −12 eV. A shell may have gaps between its marks, so its centre is a mean and needn't be a level. Weight in a distant band can pull a mark far out, and the centre too.", "Densities of states are of both spins, and are converged to about 5%, except beside narrow peaks and in dips. Those at the Fermi level are averaged over about 0.1 eV, so beside a steep edge they take in its tail."], "caution": "Some of these results are doubtful; see the notes after them.", "values": {"filled_shells": {"Cu 3d": {"electrons_per_atom": 9.8, "centre_eV": -2.96, "lower_mark_eV": -4.6, "upper_mark_eV": -1.8}, "Ag 4d": {"electrons_per_atom": 9.8, "centre_eV": -5.3, "lower_mark_eV": -6.6, "upper_mark_eV": -3.2}}, "states_at_the_fermi_level_per_eV_per_atom": 0.28, "mean_states_per_eV_per_atom_in_ranges_from_the_fermi_level": {"−1.5 to 0 eV": 0.33, "−0.3 to 0 eV": 0.28, "0 to 0.3 eV": 0.27, "0 to 1.5 eV": 0.26}, "shares_at_the_fermi_level_percent": {"Cu 3d": 31, "Ag 4d": 2, "the rest": 68}, "states_at_the_fermi_level_per_eV_per_atom_of_its_element": {"Cu 3d": 0.095, "Ag 4d": 0.047}}, "structure": {"cell": {"a": 2.611, "b": 3.498, "c": 13.209}, "sites": [["Cu", "1a", 0, 0, 0], ["Cu", "2q", 0, 0, 0.1916], ["Cu", "2q", 0, 0, 0.3819], ["Cu", "2t", 0.5, 0.5, 0.0959], ["Cu", "2t", 0.5, 0.5, 0.2883], ["Ag", "1h", 0.5, 0.5, 0.5]], "relaxed_in": "r²SCAN", "starting_structure": "a calculated one from the Open Quantum Materials Database"}, "ground_state": {"method": "r²SCAN", "program": "our DFT code", "energy_above_hull_meV_per_atom": 42, "magnetic_order": "none"}, "notes_on_the_results": {"notes": ["Within 1.5 eV of the Fermi level the density of states, per eV and atom and averaged over about 0.1 eV, is highest (0.62) at the lower end of that range. Within 1.5 eV of the Fermi level it is lowest (0.24) at the upper end of that range.", "The rest of the states lies in shells that aren't named, such as most elements' outer s, or in no orbital, as between the atoms. At the Fermi level it is so large that the named shells are a poor description. Most metals' empty p shells aren't projected on, so their neighbours' counts and shares take in part of that weight."]}, "run_times": {"this_property": ["Our DFT code, r²SCAN single point with density of states (10 atoms, 420 k-points, 2,375-point k-mesh for the density of states): 40 s on 16 vCPUs (Intel Xeon)."]}}